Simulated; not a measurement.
{"formula": "Ti2C", "space_group": "Fd-3m", "property": "relaxed structure and formation energy", "method": {"name": "r²SCAN", "program": "our DFT code", "known_error": "On alloys and other crystals with few anions or none in our tests, it missed measured formation enthalpies by 0.05 eV per atom and volumes by 1.5% on average. Its competing phases and elements may have used one too. Put on one zero, their energies agreed within 0.13 meV per atom in nine of ten, but about one magnetic run in fifty ended in another state."}, "notes": ["A learned potential took the relaxation's first steps, and DFT finished it. No distortion of lower symmetry was looked for, except any that an order of spins or orbitals brings, so the crystal may be unstable against one.", "The hull is built from a list of measured and predicted phases of these elements, in the same method. Most of those were relaxed by a learned potential and then loosely by DFT, which in a few left the potential's cell as it was.", "In our tests the cohesive energies of 22 transition metals missed by 0.4 eV per atom on average, and a compound carries its elements' errors in proportion.", "The states at the Fermi level are averaged over about 0.1 eV.", "The formation energy is relative to ω-Ti (lower in r²SCAN than its usual form) and graphite."], "structure": {"origin_choice": 2, "cell": {"a": 8.621}, "sites": [["Ti", "32e", 0.2437, 0.2437, 0.2437], ["C", "16c", 0, 0, 0]], "relaxed_in": "r²SCAN", "before_relaxation": {"source": "a calculated one from the Materials Project", "space_group": "Fd-3m", "origin_choice": 2, "cell": {"a": 8.625}, "sites": [["Ti", "32e", 0.2439, 0.2439, 0.2439], ["C", "16c", 0, 0, 0]]}}, "values": {"formation_energy_eV_per_atom": -0.747, "energy_above_hull_meV_per_atom": 5, "cohesive_energy_eV_per_atom": 6.41, "band_gap_eV": 0.0, "states_at_fermi_level_per_eV_per_atom": 0.38, "unenhanced_sommerfeld_coefficient_mJ_per_K2_per_mol_of_atoms": 0.89, "density_g_per_cm3": 4.47, "volume_Å3_per_atom": 13.35, "magnetic_order": "none", "dimensions_of_bonding": 3, "is_polar": false, "nearest_neighbours_Å": {"Ti–C": 2.1}, "neighbours": {"Ti": "3 C at 2.10 Å and 12 Ti (3 at 2.89, 6 at 3.05 and 3 at 3.20 Å)", "C": "6 Ti at 2.10 Å [CTi₆ octahedron, angles 87 to 93°]"}, "lowest_mixture_of_other_formulas": [{"formula": "Ti3C2", "space_group": "Fddd", "share_of_atoms": 0.833, "formation_energy_eV_per_atom": -0.903, "structure_is_from": "Alexandria"}, {"formula": "Ti", "share_of_atoms": 0.167}], "energy_above_that_mixture_meV_per_atom": 5}, "repeats": [{"of": "relaxation and ground state", "report": ["VASP relaxed Ti₂C again in r²SCAN, from our DFT code's structure but with its own starting spins, with VASP's own PAW files and energies of the elements. Our DFT code's values are in brackets.", "It has space group Fd-3m, with a = 8.623 Å (8.621 Å), and no atom shifted by more than 0.002 Å within the cell.", "Formation energy: −0.749 eV per atom (−0.747).", "Volume: 13.36 Å³ per atom (13.35).", "Gap: 0.00 eV (0.00)."], "run_times": {"this_calculation": ["The learned potential PET-OMat, finite-difference Hessian to precondition DFT's relaxation (12 atoms): 10 s on 4 vCPUs (AMD EPYC)."]}}], "notes_on_the_results": {"notes": ["Another structure of this formula, one from the Materials Project in space group R-3m, lies 15 meV per atom above the crystal.", "The relaxed crystal is itself among the listed phases, one from the Materials Project, and the Materials Project or the COD lists a sample in its space group.", "No lower state came from starting with parallel spins."]}, "run_times": {"relaxation_and_ground_state": ["Our DFT code, r²SCAN single point, 5 runs (12 atoms): from 5 s (6×6×6 k-mesh, spin-polarised, light settings) to 17 s (4×4×4 k-mesh, spin-polarised) on 4 vCPUs, summing to 48 s.", "Our DFT code, r²SCAN relaxation (12 atoms, 6×6×6 k-mesh, 5 steps): 6 s on 4 vCPUs (AMD EPYC).", "Our DFT code, r²SCAN single point with band energies (12 atoms, 7×7×7 k-mesh, bands at 68 k-points): 11 s on 4 vCPUs (Intel Xeon).", "Together these used 4.3 vCPU-minutes."]}}